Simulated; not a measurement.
{"formula": "Mg2NiPdGa4", "space_group": "Amm2", "property": "optical response and colour of a metal", "method": {"name": "r²SCAN", "program": "dft", "known_error": "In our tests on 21 metals, its reflectance near 633 nm missed the measured one by 4 percentage points in the median, but by 19 to 28 in copper, TiN and AuAl₂, and in an earlier test by 38 in VN."}, "notes": ["The spectrum is that of independent particles, without local fields or spin–orbit coupling. The free electrons' damping isn't calculated, but taken as 0.1 eV. The transitions between bands are smeared by 0.1 eV, and their lifetimes, which would smooth peaks and dips, are left out.", "A reflectance is a flat surface's at normal incidence, and the colour is that of its mirror reflection in daylight. They and ε are means over polarisations. The film is free-standing and has that mean ε, and the sunlight is AM1.5G. The sphere is far smaller than the wavelength, and a value for a range is a mean over photon energy. The dip is the lowest clear local minimum from 390 to 750 nm, and its place is only rough.", "The lowest plasmon is taken as the first energy at which ε₁ rises through zero with an ε₂ under 2, or under 5 if that zero is sharp. The strongest peak of energy loss can lie far higher. Over 8 eV ε₁ often grazes zero, so the plasmon can be many eV wide, and another zero could have counted. Its energy hasn't been tested against measurement."], "values": {"unscreened_plasma_energy_of_free_electrons_eV": 5.88, "least_unscreened_plasma_energy_over_polarisations_eV": 4.66, "polarisation_of_plasmon_and_onset": "along b", "lowest_plasmon_eV": 14.54, "interband_onset_eV": null, "reflectance_percent": {"450 nm": 56, "550 nm": 54, "633 nm": 58, "650 nm": 60}, "permittivity_at_633_nm": {"ε1": -4.0, "ε2": 14}, "dip_in_reflectance": {"wavelength_nm": 580, "reflectance_percent": 53}, "interband_ε2": {"0.5 eV": 80, "0.75 eV": 51, "1 eV": 33, "1.25 eV": 26, "1.5 eV": 20, "2 eV": 14, "3 eV": 18, "5 eV": 6.1}, "plasmonic_quality_−ε1/ε2_at_633_nm": 0.28, "colour_CIELAB": {"L*": 79, "a*": 3, "b*": -2, "C*": 3}, "sunlight_absorbed_by_an_opaque_piece_percent": 33, "daylight_through_a_10_nm_film_percent": 25, "width_of_hyperbolic_range_eV": 0.0, "absorption_of_a_small_sphere_in_water_um2_per_um3": {"400 to 700 nm": 15, "700 to 1350 nm": 4.2}, "mean_interband_ε2_from_800_to_2500_nm": 38}, "structure": {"cell": {"a": 7.139, "b": 3.948, "c": 9.14}, "sites": [["Mg", "2a", 0, 0, 0], ["Mg", "2b", 0.5, 0, 0.1375], ["Ni", "2a", 0, 0, 0.2838], ["Pd", "2b", 0.5, 0, 0.8503], ["Ga", "4c", 0.1857, 0, 0.7097], ["Ga", "4c", 0.2897, 0, 0.425]], "relaxed_in": "r²SCAN", "starting_structure": "a calculated one from the Open Quantum Materials Database"}, "ground_state": {"method": "r²SCAN", "program": "dft", "energy_above_hull_meV_per_atom": 9, "magnetic_order": "none"}, "notes_on_the_results": {"notes": ["The free electrons' plasma energy is 5.88 eV (6.2 along a, 6.6 along b and 4.7 along c). The plasmon is given for light polarised along b, where the crystal conducts best. That polarisation's ε₁ first rises through zero at 2.11 eV, but with an ε₂ of 13 that is too damped to count as a plasmon. The lowest zero that is sharp, or has little loss, is the plasmon at 14.54 eV.", "Up to 8 eV, the mean ε₂ of the transitions between bands has a local peak of 19 at 2.5 eV. For light polarised along b, the ε₂ of the transitions between bands is already over 1 at 0.3 eV, the lowest energy that is looked at, so no onset is given. A clear window, in which it stays under 1 just above the plasmon, is looked for only where the plasmon lies under 5 eV.", "At 633 nm, by axis, ε is −11 + 11i along a, −3.6 + 10i along b and 2.6 + 22i along c. Depending on the polarisation, it reflects 69% along a, 51% along b and 53% along c, a contrast of 18 points.", "The absorption of a small sphere of it in water has no strong, clear peak between 0.5 and 5 eV, but rises to 84 μm² per μm³ by 5 eV. The sphere's plasmon needs ε₁ near −3.5 and a small ε₂.", "From 1.78 eV to 2.30 eV, ε₁ is negative for one polarisation and positive for another, and that is the widest of several such stretches. But to count as hyperbolic it has to be larger in size than ε₂ in both, and no such range is 0.05 eV wide. Within that stretch it comes nearest at 2.08 eV, where ε is −7.1 + 11i along a, −0.32 + 12i along b and 4.7 + 24i along c."]}, "run_times": {"this_property": ["r²SCAN single point with independent-particle optics (8 atoms, 480 k-points, 240-point k-mesh for the optics, 106 bands, k·p interpolation between the k-points): 2.2 min on 4 vCPUs (AMD EPYC)."]}}